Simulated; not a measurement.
{"material": "amorphous Ge₀.₅Ti₀.₅O₁.₄₅N₀.₃₆ on Si", "family": "amorphous insulators on silicon, germanium and other cubic channels", "design": {"channel": "Si", "host": "Ti", "guest": "Ge", "share": 0.5, "nitrogen": 0.2}, "what": "one cell of amorphous Ge₀.₅Ti₀.₅O₁.₄₅N₀.₃₆", "formula": "Ti20Ge20N14O59", "method": "Quenched from the melt with the learned potential PET-MAD, which also gave the vibrations, and relaxed with its cell in r²SCAN (our DFT code). The gap with vibrations is from one snapshot, so its difference from the gap at rest is noisy. A gap is at Γ. It passes over one filled level for every 20 anions, and up to as many empty ones that are spread over fewer than ten atoms. The optical permittivity is from r²SCAN in VASP.", "check_against_measurements": {"summary": "This method failed its check, against internal photoemission from one group on 12 channels and photoemission from seven groups on silicon. Between channels, a change in the insulator's conduction edge over the channel's valence edge was 0.68 eV off (root mean square), where 0.5 was allowed and predicting no change gives 0.70. A change of insulator was 0.69 eV off for electrons, against 0.64, and 0.87 for holes, against 0.92. Without silica, both were about twice as far off as predicting no change. Against internal photoemission, the conduction edges of insulators other than silica lay 0.5 eV too low on silicon, on average, and 0.5 eV too high on germanium. Barriers for holes were 0.7 eV too high on average, and Al₂O₃'s and HfO₂'s on silicon 0.9 to 2.3 eV too high. Nine of the alloy channels weren't compared, SiGe among them. The channel's gap, which the barrier for electrons subtracts, is unchecked, as are the density, the permittivity and the bonds.", "properties": {}}, "caveats": ["By our own rule, a cell is partly crystallised if its cations' strongest Bragg peak is over half a perfect crystal's. Glassy ones have 0.15 to 0.4 of it, and some lie between.", "The hybrid's gaps of these glasses can miss those of real films by about 2 eV either way. Silica's is 9.9 eV against a measured 8.9 (Afanas'ev and Stesmans, 2000)."], "quench_ps": 15.0, "partly_crystallised": false, "density_g_cm3": 3.46, "optical_permittivity_zz": 3.87, "gap_ev": {"r2scan": 2.767, "hse06": 3.837, "dielectric_dependent_pbe0": 4.676, "dielectric_dependent_pbe0_with_vibrations": 4.742}, "cations": {"Ge": {"anions_around": 3.95, "median_bond_angstrom": 1.773}, "Ti": {"anions_around": 4.95, "median_bond_angstrom": 1.896}}, "largest_force_left_ev_angstrom": 0.057, "structure_from_learned_potential": {"lattice_angstrom": [[12.059, 0.0, 0.0], [0.0, 12.059, 0.0], [0.0, 0.0, 12.059]], "sites_fractional": [["Ti", 0.5957, 0.3823, 0.0187], ["Ge", 0.0231, 0.0669, 0.8689], ["Ge", 0.2687, 0.9855, 0.0128], ["Ge", 0.5155, 0.288, 0.4528], ["Ti", 0.3423, 0.1367, 0.8345], ["O", 0.1864, 0.4289, 0.9005], ["O", 0.9559, 0.7987, 0.6099], ["N", 0.0978, 0.9794, 0.5014], ["Ti", 0.7962, 0.2179, 0.885], ["O", 0.684, 0.1249, 0.2611], ["O", 0.1756, 0.414, 0.5822], ["O", 0.481, 0.0603, 0.1735], ["Ge", 0.5882, 0.4725, 0.2823], ["O", 0.4828, 0.128, 0.7709], ["O", 0.312, 0.2443, 0.9524], ["O", 0.0236, 0.638, 0.2095], ["O", 0.4792, 0.7575, 0.0715], ["O", 0.636, 0.2993, 0.5356], ["O", 0.0749, 0.6125, 0.9733], ["Ge", 0.4868, 0.649, 0.4493], ["O", 0.3563, 0.5387, 0.6995], ["Ti", 0.2768, 0.3018, 0.6], ["Ge", 0.3996, 0.6487, 0.788], ["Ge", 0.8415, 0.421, 0.2747], ["O", 0.7862, 0.8508, 0.9407], ["O", 0.7453, 0.2973, 0.9951], ["Ti", 0.7446, 0.2399, 0.6189], ["N", 0.003, 0.8134, 0.0474], ["O", 0.8715, 0.5996, 0.5079], ["Ge", 0.0744, 0.4675, 0.9813], ["O", 0.5463, 0.6583, 0.7743], ["Ti", 0.4909, 0.8898, 0.1512], ["Ti", 0.2186, 0.931, 0.248], ["O", 0.2559, 0.1701, 0.538], ["O", 0.7448, 0.535, 0.6808], ["N", 0.6919, 0.487, 0.9283], ["N", 0.8307, 0.9654, 0.1587], ["Ti", 0.2208, 0.6594, 0.3873], ["O", 0.2258, 0.6927, 0.1212], ["Ti", 0.5652, 0.7829, 0.6584], ["O", 0.5528, 0.2363, 0.0854], ["Ti", 0.9879, 0.9526, 0.1189], ["O", 0.2262, 0.7976, 0.3281], ["Ge", 0.4721, 0.4677, 0.6212], ["Ti", 0.724, 0.6175, 0.5441], ["N", 0.6918, 0.0878, 0.9098], ["O", 0.7034, 0.7456, 0.6277], ["O", 0.5082, 0.5909, 0.3151], ["N", 0.1835, 0.0512, 0.8791], ["Ti", 0.6147, 0.0544, 0.7672], ["Ti", 0.3266, 0.3695, 0.8873], ["O", 0.8418, 0.6389, 0.0168], ["O", 0.2691, 0.8521, 0.9294], ["O", 0.4628, 0.41, 0.9489], ["O", 0.5997, 0.4688, 0.1375], ["O", 0.9417, 0.434, 0.9307], ["Ge", 0.0836, 0.6958, 0.0916], ["O", 0.8732, 0.2415, 0.5427], ["O", 0.0573, 0.9344, 0.2609], ["O", 0.5426, 0.8413, 0.2779], ["O", 0.1521, 0.0069, 0.1021], ["O", 0.5422, 0.4213, 0.7391], ["O", 0.9447, 0.0284, 0.9891], ["N", 0.3296, 0.896, 0.1312], ["O", 0.0979, 0.4252, 0.1202], ["O", 0.5796, 0.9121, 0.7314], ["O", 0.9398, 0.8111, 0.391], ["O", 0.9403, 0.7349, 0.82], ["Ge", 0.0743, 0.5038, 0.2406], ["Ti", 0.6459, 0.5212, 0.7863], ["Ge", 0.6216, 0.8261, 0.4007], ["N", 0.4108, 0.357, 0.5401], ["O", 0.0818, 0.2043, 0.396], ["N", 0.5121, 0.7946, 0.5026], ["O", 0.7262, 0.4834, 0.3379], ["O", 0.3434, 0.6408, 0.9174], ["O", 0.3748, 0.7846, 0.7284], ["Ge", 0.824, 0.4945, 0.9982], ["Ti", 0.3368, 0.7465, 0.0354], ["Ge", 0.8952, 0.755, 0.9549], ["Ti", 0.5463, 0.178, 0.2572], ["O", 0.7501, 0.2915, 0.7624], ["N", 0.5594, 0.5637, 0.5483], ["O", 0.8496, 0.2796, 0.3027], ["O", 0.3127, 0.2842, 0.7502], ["N", 0.3992, 0.0502, 0.9613], ["N", 0.5337, 0.338, 0.3127], ["O", 0.949, 0.1886, 0.8479], ["O", 0.9829, 0.9708, 0.7665], ["O", 0.6989, 0.0997, 0.6532], ["O", 0.4945, 0.1521, 0.4003], ["Ge", 0.2631, 0.8683, 0.7804], ["Ge", 0.008, 0.8323, 0.7376], ["Ge", 0.9954, 0.9469, 0.4019], ["Ti", 0.9688, 0.7087, 0.4947], ["N", 0.2412, 0.0207, 0.7792], ["O", 0.3421, 0.633, 0.4663], ["O", 0.8481, 0.453, 0.1356], ["O", 0.6926, 0.6995, 0.4119], ["N", 0.8949, 0.0568, 0.3741], ["O", 0.1131, 0.6412, 0.5006], ["Ge", 0.7771, 0.0163, 0.2911], ["Ge", 0.1699, 0.0951, 0.4458], ["O", 0.6103, 0.9528, 0.061], ["O", 0.1489, 0.7938, 0.7356], ["Ge", 0.1444, 0.5448, 0.64], ["Ti", 0.5331, 0.0949, 0.0282], ["Ti", 0.7564, 0.9739, 0.0146], ["Ti", 0.9312, 0.2055, 0.4063], ["O", 0.9722, 0.458, 0.3317], ["O", 0.1979, 0.531, 0.3097], ["O", 0.2556, 0.0469, 0.3318], ["O", 0.7093, 0.9382, 0.3961]]}, "structure_after_r2scan": {"lattice_angstrom": [[11.627, 0.507, 0.143], [0.507, 12.185, 0.027], [0.143, 0.027, 12.048]], "sites_fractional": [["Ti", 0.6211, 0.3854, 0.0295], ["Ge", 0.006, 0.0591, 0.8692], ["Ge", 0.2541, 0.9931, 0.0085], ["Ge", 0.4832, 0.3024, 0.4447], ["Ti", 0.3597, 0.1296, 0.8104], ["O", 0.2453, 0.4147, 0.9171], ["O", 0.9406, 0.7823, 0.6305], ["N", 0.0886, 0.979, 0.5184], ["Ti", 0.7705, 0.2091, 0.869], ["O", 0.6586, 0.1273, 0.2742], ["O", 0.1451, 0.4212, 0.6133], ["O", 0.4514, 0.0915, 0.1622], ["Ge", 0.585, 0.4822, 0.286], ["O", 0.482, 0.0821, 0.7269], ["O", 0.4465, 0.2349, 0.9025], ["O", 0.0612, 0.6322, 0.2328], ["O", 0.4995, 0.7807, 0.0578], ["O", 0.602, 0.2793, 0.5359], ["O", 0.1079, 0.606, 0.9926], ["Ge", 0.4762, 0.6552, 0.4456], ["O", 0.3341, 0.5721, 0.6839], ["Ti", 0.2536, 0.3031, 0.6071], ["Ge", 0.4012, 0.6594, 0.7778], ["Ge", 0.8486, 0.4175, 0.2656], ["O", 0.7884, 0.8505, 0.964], ["O", 0.7494, 0.2772, 0.9955], ["Ti", 0.7245, 0.2512, 0.6179], ["N", 0.0126, 0.8074, 0.0701], ["O", 0.8813, 0.5796, 0.5024], ["Ge", 0.1202, 0.4622, 0.9906], ["O", 0.5514, 0.6406, 0.7522], ["Ti", 0.4899, 0.9067, 0.1445], ["Ti", 0.2121, 0.9324, 0.252], ["O", 0.2396, 0.1712, 0.5467], ["O", 0.7308, 0.4936, 0.6552], ["N", 0.7228, 0.4793, 0.9175], ["N", 0.8216, 0.9718, 0.1705], ["Ti", 0.2057, 0.6569, 0.3785], ["O", 0.2605, 0.6894, 0.1281], ["Ti", 0.5811, 0.7695, 0.6543], ["O", 0.5491, 0.2565, 0.0935], ["Ti", 0.983, 0.9539, 0.1296], ["O", 0.2105, 0.7957, 0.3181], ["Ge", 0.445, 0.4788, 0.6096], ["Ti", 0.7262, 0.5846, 0.5117], ["N", 0.6778, 0.0848, 0.8988], ["O", 0.7131, 0.7063, 0.6073], ["O", 0.5045, 0.6107, 0.3057], ["N", 0.1645, 0.059, 0.8837], ["Ti", 0.6315, 0.0331, 0.7553], ["Ti", 0.3924, 0.3708, 0.8625], ["O", 0.8579, 0.6335, 0.0317], ["O", 0.2642, 0.858, 0.9294], ["O", 0.4962, 0.433, 0.9477], ["O", 0.6215, 0.4768, 0.1436], ["O", 0.9881, 0.4366, 0.9312], ["Ge", 0.1113, 0.6912, 0.1085], ["O", 0.8539, 0.2677, 0.5401], ["O", 0.0439, 0.95, 0.2736], ["O", 0.5375, 0.8537, 0.2739], ["O", 0.1356, 0.012, 0.1083], ["O", 0.4968, 0.4232, 0.739], ["O", 0.9272, 0.0284, 0.9942], ["N", 0.3255, 0.9053, 0.1274], ["O", 0.1341, 0.4148, 0.129], ["O", 0.6297, 0.8883, 0.7236], ["O", 0.9318, 0.8206, 0.4055], ["O", 0.9612, 0.7283, 0.8433], ["Ge", 0.0992, 0.4867, 0.2521], ["Ti", 0.6537, 0.4747, 0.7781], ["Ge", 0.6188, 0.82, 0.3937], ["N", 0.3762, 0.3726, 0.5381], ["O", 0.068, 0.1949, 0.3989], ["N", 0.5137, 0.7891, 0.5032], ["O", 0.7299, 0.4826, 0.3449], ["O", 0.3579, 0.6528, 0.9132], ["O", 0.3887, 0.8009, 0.7306], ["Ge", 0.8538, 0.4954, 0.9907], ["Ti", 0.3535, 0.7564, 0.0304], ["Ge", 0.9072, 0.7521, 0.9775], ["Ti", 0.5218, 0.1966, 0.2483], ["O", 0.7046, 0.3098, 0.7652], ["N", 0.5485, 0.5446, 0.5253], ["O", 0.8427, 0.2777, 0.2919], ["O", 0.3082, 0.2755, 0.7473], ["N", 0.3835, 0.056, 0.955], ["N", 0.5241, 0.356, 0.3124], ["O", 0.9244, 0.1786, 0.8309], ["O", 0.9646, 0.9591, 0.7769], ["O", 0.7251, 0.109, 0.6672], ["O", 0.4457, 0.1801, 0.3847], ["Ge", 0.2619, 0.8809, 0.7797], ["Ge", 0.0073, 0.8231, 0.7472], ["Ge", 0.985, 0.9523, 0.4198], ["Ti", 0.9482, 0.7093, 0.5032], ["N", 0.2338, 0.0326, 0.7835], ["O", 0.3273, 0.6492, 0.4636], ["O", 0.8636, 0.4354, 0.1247], ["O", 0.7014, 0.6914, 0.3954], ["N", 0.8707, 0.0624, 0.3957], ["O", 0.1004, 0.6481, 0.498], ["Ge", 0.7611, 0.0192, 0.3051], ["Ge", 0.1628, 0.0883, 0.4597], ["O", 0.603, 0.9822, 0.065], ["O", 0.1577, 0.7984, 0.7326], ["Ge", 0.1286, 0.5596, 0.6549], ["Ti", 0.509, 0.1222, 0.0186], ["Ti", 0.7562, 0.9834, 0.0211], ["Ti", 0.9134, 0.2076, 0.4076], ["O", 0.9808, 0.4428, 0.3252], ["O", 0.2167, 0.5082, 0.3325], ["O", 0.2527, 0.0342, 0.345], ["O", 0.6984, 0.9323, 0.4037]]}, "run_times": ["r²SCAN and HSE06 on the channel's crystal in our DFT code (8 atoms): 26 s on 16 vCPUs (Intel Xeon).", "melt, quench and vibrations of the glass with PET-MAD, 6 runs (113 atoms): 2,530 to 3,246 s each on 4 vCPUs (AMD EPYC).", "r²SCAN relaxation of the glass in our DFT code, 6 runs (113 atoms): 341 to 822 s each on 16 vCPUs (AMD EPYC, Intel Xeon).", "levels of the glass in our DFT code, once with HSE06 and twice with dielectric-dependent PBE0, 6 runs (113 atoms): 403 to 1,390 s each on 16 vCPUs (AMD EPYC, Intel Xeon).", "melt and quench of the insulator on the channel with PET-MAD, 10 runs (227 atoms): 1,005 to 5,344 s each on 16 vCPUs (AMD EPYC).", "r²SCAN relaxation of the stack in our DFT code, 10 runs (227 atoms): 140 to 290 s each on 16 vCPUs (AMD EPYC, Intel Xeon)."]}